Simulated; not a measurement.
{"material": "amorphous Ge₄₈Se₃₇Te₁₅", "family": "selector and phase-change alloys", "design": {"base": "Ge", "second": "Te", "second_percent": 15, "third": "Se", "third_percent": 37, "fourth": null, "fourth_percent": 0}, "nominal_atomic_percent": {"Ge": 48.0, "Se": 37.0, "Te": 15.0}, "method": "A learned potential (a NEP) cooled 6 melts of about 100 atoms (starting temperature 1200 K) at 0.7 K/ps, under 0.3 GPa, and another, PET-MAD, annealed them. r²SCAN+rVV10 then relaxed each glass's atoms and volume at 0 K. The melts were cooled under a load, which was chosen to bring six trial glasses near their measured densities. So fast a quench leaves more disorder than a real glass has, and the composition may really crystallise or unmix. The cells were relaxed in r²SCAN+rVV10 at one k-point, without spin, first by VASP and then more tightly by our DFT code, which moved a cell's atoms by up to 1.45 Å. The density, the neighbours, the spectrum and HSE06's levels are our DFT code's, of the cells as it left them. The moduli, the formation energy and any dielectric constant are VASP's, of the cells as VASP had left them. A cell counts as relaxed if no force is over 0.15 eV/Å. A learned potential proposes how the ions follow a strain or a field, and directions in which it slides are pinned. That can leave one cell's modulus a fifth too high. The moduli are Voigt's averages, an upper bound. Neighbours are counted within 0.4 Å of the sum of their covalent radii but not across four-membered rings, and their means are over the atoms. The mean bond length averages each kind of bond's median. The formation energy is from the elements' crystals and molecules, whose runs had their own cutoff and k-meshes, with no correction. The electrons' responses are plain r²SCAN's. The spectrum is our DFT code's, of independent electrons on a 2×2×2 mesh, with the empty bands raised by HSE06's shift. Tauc's line is fitted where α is 100,000 to 400,000 per cm. The index is at 1550 nm, from that spectrum alone. The index leaves out the defects' absorption, below the Tauc gap or under 0.25 eV in r²SCAN. A nearly gapless cell's index can be a fifth from the others'. The gap between a cell's HSE06 levels is left out where its gap at Γ in r²SCAN+rVV10 is under 0.25 eV, as such a cell may have a lower state with spin. In plain r²SCAN the mean gap of the cells whose HSE06 gaps are given is 0.44 eV at Γ, but 0.24 eV on the spectrum's mesh, so a gap at Γ can overstate a cell's band gap.", "check_against_measurements": {"summary": "Against measurements on chalcogenide films and glasses, this method's mean error, and its root-mean-square error in a change, were: density 3% low and 4% (32 cases, and 1 with no value); Young's modulus 14% low and 20% (32 cases); index 7% high and 11% (18 cases); dielectric constant κ 4% high and 24% (8 cases, and 2 with no value); Tauc gap 22% low and 29% (27 cases). Over amorphous materials of all sorts, they were 1% high and 2% for 50 bond lengths, and 1% high and 13% for 53 coordination numbers. Between like materials the Tauc gap did no better than predicting no change. There were too few cases to judge dielectric constant κ. No formation energy or thermal conductivity was compared. The check didn't have our DFT code's relaxation, spectra and levels, so the errors with those are untested.", "properties": {"density": {"bar": "met", "least_change_taken_as_resolved": "10%"}, "Young's modulus": {"bar": "missed, with an error in a change of 20%, against a bar of 13% and 44% for predicting no change", "least_change_taken_as_resolved": "22%"}, "refractive index": {"bar": "missed, with an error in a change of 11%, against a bar of 3.5% and 22% for predicting no change", "least_change_taken_as_resolved": "13%"}, "mean bond length": {"bar": "missed, with an error in a change of 2.7% among films, against a bar of 2% and 22% for predicting no change", "least_change_taken_as_resolved": "4%"}, "mean coordination number": {"bar": "missed, with an error in a change of 13% (15% among films), against a bar of 10% and 69% for predicting no change", "least_change_taken_as_resolved": "17%"}}, "failed": {"Tauc gap, between like materials": "an error in a change of 29%, against a bar of 9% and 24% for predicting no change"}}, "density_g_per_cm3": {"mean": 5.031, "standard_error": 0.02, "cells": 6}, "youngs_modulus_gpa": null, "refractive_index": {"mean": 3.978, "standard_error": 0.092, "cells": 6}, "static_dielectric_constant": {"mean": 27.78, "standard_error": 2.663, "cells": 2}, "tauc_gap_ev": {"mean": 0.617, "standard_error": 0.059, "cells": 6}, "mean_coordination": {"mean": 2.973, "standard_error": 0.018, "cells": 6}, "mean_bond_length_angstrom": {"mean": 2.555, "standard_error": 0.007, "cells": 6}, "formation_energy_ev_per_atom": {"mean": -0.072, "standard_error": 0.004, "cells": 6}, "reuss_lower_bound_on_youngs_modulus_gpa": null, "neighbours": {"Ge": {"Ge": {"number": 0.903, "median_distance_angstrom": 2.558}, "Se": {"number": 1.861, "median_distance_angstrom": 2.485}, "Te": {"number": 0.781, "median_distance_angstrom": 2.718}}, "Se": {"Ge": {"number": 2.414, "median_distance_angstrom": 2.485}}, "Te": {"Ge": {"number": 2.5, "median_distance_angstrom": 2.718}, "Te": {"number": 0.022, "median_distance_angstrom": 2.807}}}, "spectrum": {"note": "Near and below the gap it includes the defect states that so fast a quench leaves. There one cell's transition can dominate, and so coarse a mesh can exaggerate it. Points that those lowest transitions dominate are left out.", "photon_energy_ev": [0.1, 1.1, 1.6, 2.1, 2.6, 3.1, 3.6], "epsilon_2": [0.0, 5.17, 7.291, 9.265, 10.799, 12.088, 13.067]}, "each_cells_hse06_gap_between_levels_at_gamma_ev": [0.623, 0.741, 0.861, 0.561, 0.562, null], "hse06_shift_of_the_spectrum_ev": 0.305, "each_cells_refractive_index": [3.846, 4.34, 3.857, 3.963, 4.132, 3.737], "notes_on_the_results": {"why_null": "Values of youngs_modulus_gpa and reuss_lower_bound_on_youngs_modulus_gpa that aren't known to be sound are left out.", "remarks": ["Cell 1 gave no elastic constants. They came out unstable, which this method's noise can cause.", "Cell 1 gave no response to a field. As VASP had left it, its gap in r²SCAN is under 0.25 eV on the spectrum's finer mesh, which is too narrow for a finite field, and its response is left out.", "Cell 4 gave no response to a field. As VASP had left it, its gap in r²SCAN is under 0.25 eV on the spectrum's finer mesh, which is too narrow for a finite field, and its response is left out.", "HSE06's highest filled and lowest empty levels at Γ may be a defect's.", "HSE06's shift is how much further apart it puts the six levels on each side of the gap, on average, than r²SCAN does.", "Tauc's line is fitted to the cells' mean r²SCAN spectrum of independent electrons, raised by HSE06's shift, where α is 100,000 to 400,000 cm⁻¹.", "The cells that have a spectrum have a mean density of 5.031 g/cm³.", "These cells' mean spectrum absorbs at the index's wavelength (α is about 40,000 cm⁻¹), so that figure is the real part."]}, "run_times": ["melt and quench on a learned NEP in LAMMPS, and an anneal on PET-MAD-S 1.6, 6 runs (100 atoms): 963 to 1,254 s each on 4 vCPUs (AMD EPYC).", "r²SCAN+rVV10 relaxation in our DFT code, 6 runs (100 atoms): 71 to 181 s each on 8 vCPUs (AMD EPYC, Intel Xeon).", "r²SCAN optical spectrum and HSE06 levels in our DFT code, 6 runs (100 atoms): 108 to 137 s each on 16 vCPUs (AMD EPYC)."]}